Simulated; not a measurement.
{"formula": "Ba8AuZn2", "space_group": "C2/m", "property": "plasma frequency and Fermi velocity", "method": {"name": "r²SCAN", "program": "The DFT code and BoltzTraP2 26.3.1", "known_error": "In our tests on 28 metals, its plasma frequencies missed the measured ones by 13% in the median and were mostly too high, most of all in the magnets Fe and FeSn, at 1.7 and 2.6 times the measured."}, "notes": ["BoltzTraP2 interpolated the bands from 947 irreducible k-points. The sums over the Fermi surface are at 300 K, without spin–orbit coupling. The plasma frequency is Drude's, unscreened. All electrons are taken to have one mean free path λ, which isn't calculated. Correlations that make electrons heavier are left out.", "These are the figures of the magnetic order that is given, and can change much with that order.", "The remaining notes are on the crystal's structure and ground state.", "r²SCAN can give a metal moments that are too large, or that the real one lacks, and can choose the wrong order."], "caution": "The crystal's structure or ground state is in some doubt; see the notes after the results.", "structure": {"cell": {"a": 21.247, "b": 5.84, "c": 7.992, "beta": 102.15}, "sites": [["Ba", "4i", 0.0887, 0, 0.4141], ["Ba", "4i", 0.1619, 0, 0.9685], ["Ba", "4i", 0.2854, 0, 0.668], ["Ba", "4i", 0.4591, 0, 0.1944], ["Au", "2a", 0, 0, 0], ["Zn", "4i", 0.3058, 0, 0.2634]], "relaxed_in": "r²SCAN", "starting_structure": "a calculated one from the Alexandria database"}, "values": {"plasma_frequency_eV": 1.78, "rms_fermi_velocity_1e5_m_per_s": 2.28, "resistivity_times_mean_free_path_1e-16_ohm_m2": 38.0, "lowest_plasma_frequency_eV": 1.45, "highest_plasma_frequency_eV": 2.06, "resistivity_times_mean_free_path_along_best_axis_1e-16_ohm_m2": 29.4, "resistivity_times_mean_free_path_along_worst_axis_1e-16_ohm_m2": 53.7, "spin_polarisation_of_current_percent": -7}, "ground_state": {"method": "r²SCAN", "program": "dft", "energy_above_hull_meV_per_atom": 60, "magnetic_order": "ferromagnetic", "kind_of_order_is_decided_in_this_method": false}, "notes_on_the_results": {"notes": ["The plasma frequency is 2.06 eV along b, 1.78 at 15° from c and 1.45 at 15° from the normal to the bc plane, with a root mean square of 1.78.", "The resistivity times λ is 29.4 × 10⁻¹⁶ Ω m² along b, 38.1 at 15° from c and 53.7 at 15° from the normal to the bc plane, with a harmonic mean of 38.0.", "The mean plasma frequency is 1.21 eV for the majority spin and 1.31 eV for the minority spin, which add in squares. In these sums the two spins have 0.41 and 0.62 states per eV and atom, with root-mean-square velocities of 2.47 and 2.15 × 10⁵ m/s. With one relaxation time, the current's spin polarisation is 7%, in favour of the minority spin.", "The remaining notes are on the crystal's structure and ground state.", "The magnetic order is undecided, since no order with opposed spins was tried."]}, "run_times": {"this_property": ["r²SCAN single point with band energies, 8 runs (11 atoms, 200 k-points, spin-polarised): from 77 s (bands at 57 k-points) to 3.1 min (bands at 320 k-points) on 16 vCPUs, summing to 17 min.", "BoltzTraP2, band interpolation and Boltzmann transport, 4 runs (11 atoms): from 3 s (17 bands, 384 irreducible k-points) to 5 s (18 bands, 947 irreducible k-points) on 4 vCPUs (AMD EPYC), summing to 16 s.", "Together these used 4.6 vCPU-hours."]}}